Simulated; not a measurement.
{"formula": "C12H14CoN4O4S2", "space_group": "P-1", "property": "Bader charges", "method": {"name": "r²SCAN+rVV10, with Bader's analysis of the density", "program": "our DFT code", "known_error": "In our tests on over 100 crystals, our DFT code's and VASP's mean charges of an element differed by 0.01 e in the median, and by about 0.3 e at most, in perchlorates, where our DFT code's match a calculation with all the electrons."}, "notes": ["Sites are numbered by element in the order of the structure's list, and are given only where an element's atoms differ by 0.05 e or more.", "A Bader charge is not an oxidation state: in a salt it's usually smaller, and in an alloy it also counts how the atoms share the space.", "Our own script averages the atoms' charges, and gives any maximum of the density on a bond between two like atoms of a non-metal or metalloid to those atoms.", "The remaining notes are on the crystal's structure and ground state.", "Without a U, the gap in r²SCAN+rVV10 of a compound with moments on an open d shell can be several times too narrow.", "r²SCAN+rVV10 can choose the wrong magnetic order, or give one to a crystal that really has none."], "caution": "The crystal's structure or ground state is in some doubt; see the notes after the results.", "structure": {"cell": {"a": 5.436, "b": 10.962, "c": 13.431, "alpha": 87.34, "beta": 79.2, "gamma": 88.89}, "sites": [["Co", "2i", 0.0351, 0.2218, 0.4025], ["C", "2i", 0.0391, 0.2331, 0.1658], ["C", "2i", 0.1353, 0.5004, 0.2756], ["C", "2i", 0.1461, 0.9515, 0.2745], ["C", "2i", 0.1437, 0.5795, 0.1922], ["C", "2i", 0.1726, 0.8974, 0.1824], ["C", "2i", 0.2545, 0.2521, 0.5965], ["C", "2i", 0.3558, 0.5842, 0.1162], ["C", "2i", 0.3922, 0.9119, 0.1115], ["C", "2i", 0.4196, 0.0168, 0.8651], ["C", "2i", 0.4442, 0.4934, 0.8743], ["C", "2i", 0.4533, 0.9628, 0.7728], ["C", "2i", 0.461, 0.5736, 0.7913], ["O", "2i", 0.2385, 0.914, 0.5548], ["O", "2i", 0.2529, 0.6458, 0.5602], ["O", "2i", 0.3027, 0.0725, 0.384], ["O", "2i", 0.3232, 0.3477, 0.3612], ["N", "2i", -0.0003, 0.2248, 0.2553], ["N", "2i", 0.1232, 0.2263, 0.5405], ["N", "2i", 0.3328, 0.0193, 0.2949], ["N", "2i", 0.3316, 0.425, 0.2818], ["H", "2i", -0.0203, 0.4925, 0.3389], ["H", "2i", -0.0164, 0.9447, 0.3344], ["H", "2i", -0.019, 0.6374, 0.1897], ["H", "2i", 0.0186, 0.844, 0.1681], ["H", "2i", 0.25, 0.9643, 0.4918], ["H", "2i", 0.2452, 0.0021, 0.918], ["H", "2i", 0.2739, 0.4927, 0.9309], ["H", "2i", 0.3083, 0.6517, 0.4868], ["H", "2i", 0.3163, 0.6379, 0.7781], ["H", "2i", 0.318, 0.905, 0.7491], ["H", "2i", 0.3656, 0.6469, 0.0509], ["H", "2i", 0.4076, 0.6514, 0.5883], ["H", "2i", 0.4066, 0.9073, 0.5714], ["H", "2i", 0.4181, 0.8685, 0.0395], ["S", "2i", 0.0799, 0.246, 0.0433], ["S", "2i", 0.4371, 0.2849, 0.6739]], "relaxed_in": "r²SCAN+rVV10", "starting_structure": "a measured one from the Crystallography Open Database"}, "values": {"mean_charges_e": {"Co": 1.46, "C": 0.23, "O": -0.97, "N": -1.11, "H": 0.27, "S": 0.16}, "charges_of_unlike_sites_e": {"C1": 0.49, "C2": 0.43, "C3": 0.45, "C4": 0.01, "C5": 0.02, "C6": 0.51, "C7": -0.01, "C8": -0.01, "C9": 0.02, "C10": 0.02, "C11": 0.43, "C12": 0.43, "O1": -1.26, "O2": -1.23, "O3": -0.71, "O4": -0.69, "N1": -1.46, "N2": -1.44, "N3": -0.77, "N4": -0.75, "H1": 0.18, "H2": 0.18, "H3": 0.1, "H4": 0.09, "H5": 0.63, "H6": 0.1, "H7": 0.1, "H8": 0.6, "H9": 0.15, "H10": 0.16, "H11": 0.09, "H12": 0.64, "H13": 0.63, "H14": 0.09}, "mean_basin_volumes_Å3": {"Co": 9.1, "C": 11.0, "O": 15.3, "N": 13.3, "H": 4.7, "S": 33.3}}, "ground_state": {"method": "r²SCAN+rVV10", "program": "our DFT code", "energy_above_hull_meV_per_atom": 311, "magnetic_order": "ferromagnetic", "kind_of_order_is_decided_in_this_method": false}, "notes_on_the_results": {"notes": ["The remaining notes are on the crystal's structure and ground state.", "Its volume ends 6% smaller than in the measured structure from which it began. The calculation leaves out thermal and zero-point expansion.", "The magnetic order is undecided, since the lowest states are too close to rank with confidence."]}, "run_times": {"this_property": ["Our DFT code, r²SCAN+rVV10 single point with Bader charges (74 atoms, 64 k-points, spin-polarised): 4.9 min on 16 vCPUs (AMD EPYC)."]}}